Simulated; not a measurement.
{"material": "FeAl6", "space_group": "Cmcm (63)", "method": "Plane-wave PAW DFT in our DFT code, on a perfect, fully ordered crystal, which may really be disordered, or stable only at another pressure or temperature. The main method, r²SCAN, relaxed it at 0 K within its space group, and searched its primitive cell for a lower electronic or magnetic state. Its Fermi surface is in r²SCAN, PBEsol, LAK (the meta-GGA of Lebeda, Aschebrock and Kümmel) and HSE06, all from that structure and any moments, with no further search. Spin–orbit coupling is left out unless it's named. The interpolated bands were cut into sheets at a row of energies, for a thermal mean at 295 K, and Chambers's formula was summed over the electrons' semiclassical orbits on them, without magnetic breakdown. Except in any section on phonons, the scattering isn't calculated. Every state is assumed to have either the same mean free path λ or the same relaxation time, whose size then cancels from the weak-field Hall coefficient.", "definitions": "The Hall tensor R is that of E = (R B) × J, and is negative for electrons. Its mean is a third of its trace. The Hall density is 1/|eR|, from that mean, and counts the carriers only for a single round pocket. ρλ is the resistivity times an equal path, and its mean is that of the mean conductivity. The Hall mobility is the size of the mean R over the mean resistivity, so in an anisotropic metal it mixes directions. It's left out where the anisotropy is extreme, or puts it above the mobility for every choice of axes. The ballistic conductance is per area of the named plane. x lies along a, y in the plane of a and b, and z at right angles to both.", "tests": "Our tests, as shares of a Hall tensor's largest component (or of 0.5e-10 m³/C, if that is more), for assumed scattering: in the main method, finer meshes and sheets moved about 4,000 metals' tensors at 0 K by a median 0.3%, about one in 100 by over 10%, and the worst by 56%. Our own sum over the triangles stands in for the orbits where the usual sheets failed, where ρλ differs over tenfold between directions, or where the tensors at 0 and 295 K lie very far apart. In PBEsol, VASP with BoltzTraP2 repeated 131 cells of up to 8 atoms within a median 2.5% for equal paths and 5% for equal times, though a tenth were over about 20% off, and the worst 73%. The finer settings moved the mean transverse magnetoresistance at 100 T nm by a median 0.3% of itself and up to 20%, where it's over 0.001%. HSE06's k-mesh is twice as coarse as the others', and neither it nor the phonons' meshes were tested.", "lab_check": "Our Hall coefficients missed their lab check, which was fixed beforehand for equal paths. In 15 nonmagnetic compounds at room temperature, two of them silicides and none an aluminide, the main method's differed from the measured ones by a median 59%, with one sign wrong, and 5 of 14 elements' signs were wrong too. For equal times the compounds' differed by 57%, with no sign wrong. With the phonons' own scattering they differed by 39%, with no sign wrong, in the 14 that gave a value. Most of the measurements are of films or were read off figures, and three doubtful ones were left out. Other studies of three of our worst misses, which we looked for only afterwards, differ from those used by up to tenfold and lie nearer to ours, so these figures may overstate our errors up to twofold.", "series": ["Crystals in Cmcm with 4+4+4 Al and 2 X in the primitive cell: Hall coefficients"], "doubts": ["Some of these results are doubtful; see the notes after them."], "with_the_phonons'_scattering": "Its phonons weren't calculated, so its stability is unchecked too.", "Hall_coefficient_at_295_K_for_assumed_scattering_1e-10_m3_C": {"r²SCAN": {"equal_mean_free_paths": {"field along a": -0.634, "field along b": -6.19, "field along c": 11.7, "mean": 1.61}, "equal_relaxation_times": {"field along a": 0.234, "field along b": 3.84, "field along c": 22.4, "mean": 8.83}}, "PBEsol": {"equal_mean_free_paths": {"field along a": -1.58, "field along b": -6.27, "field along c": 10.7, "mean": 0.952}, "equal_relaxation_times": {"field along a": -0.302, "field along b": 4.25, "field along c": 21.1, "mean": 8.35}}, "LAK": {"equal_mean_free_paths": {"field along a": -0.651, "field along b": -6.09, "field along c": 12.4, "mean": 1.87}, "equal_relaxation_times": {"field along a": 0.038, "field along b": 4.61, "field along c": 23.6, "mean": 9.43}}, "HSE06": {"equal_mean_free_paths": {"field along a": -1.64, "field along b": -3.95, "field along c": 12.5, "mean": 2.29}, "equal_relaxation_times": {"field along a": -0.556, "field along b": 4.36, "field along c": 20.2, "mean": 8.01}}}, "its_mean_for_equal_paths": {"sign": "All 4 methods with a value have it positive, though they share that assumption.", "range_across_methods_1e-10_m3_C": 1.34, "as_percent_of_their_mean_size": 80.0}, "from_that_mean": {"r²SCAN": {"sign": "as of holes", "Hall_density_1e22_per_cm3": 3.87, "Hall_density_per_atom": 0.568, "Hall_mobility_for_each_nm_of_path_cm2_V_s": 0.715}, "LAK": {"sign": "as of holes", "Hall_density_1e22_per_cm3": 3.33, "Hall_density_per_atom": 0.489, "Hall_mobility_for_each_nm_of_path_cm2_V_s": 0.819}, "HSE06": {"sign": "as of holes", "Hall_density_1e22_per_cm3": 2.73, "Hall_density_per_atom": 0.401, "Hall_mobility_for_each_nm_of_path_cm2_V_s": 1.05}}, "by_band_in_r²SCAN_for_equal_paths": {"about": "The bands near the Fermi level, upwards in energy, but for those with next to no part. Two that a screw axis sticks together on a face of the zone count as one.", "bands": [{"percent_of_the_conductivity": 54.8, "part_of_the_mean_Hall_coefficient_1e-10_m3_C": 9.96}, {"percent_of_the_conductivity": 45.2, "part_of_the_mean_Hall_coefficient_1e-10_m3_C": -8.35}]}, "magnetoresistance": {"about": "The rise of the resistivity in a field, in % and to no finer than 0.001, for equal paths. It depends only on the field times the path. A mean is over fields and currents along x, y and z. These values have no lab check.", "transverse_mean": {"r²SCAN": {"100 T nm": 3.0, "1000 T nm": 80.0}, "PBEsol": {"100 T nm": 3.0, "1000 T nm": 83.0}, "LAK": {"100 T nm": 3.0, "1000 T nm": 79.0}, "HSE06": {"100 T nm": 2.9, "1000 T nm": 77.0}}, "longitudinal_mean": {"r²SCAN": {"100 T nm": 1.6, "1000 T nm": 21.0}, "PBEsol": {"100 T nm": 1.6, "1000 T nm": 21.0}, "LAK": {"100 T nm": 1.7, "1000 T nm": 22.0}, "HSE06": {"100 T nm": 1.6, "1000 T nm": 20.0}}, "in_r²SCAN_at_100_T_nm": {"field along x": {"current along x": 3.0, "current along y": 4.1, "current along z": 4.0}, "field along y": {"current along x": 3.8, "current along y": 0.98, "current along z": 1.4}, "field along z": {"current along x": 3.1, "current along y": 1.4, "current along z": 0.83}}}, "Fermi_surface": {"r²SCAN": {"rho_lambda_1e-16_ohm_m2": {"along a": 59.2, "along b": 16.3, "along c": 18.3, "mean": 22.6}, "mean_speed_1e5_m_s": 4.9, "ballistic_conductance_1e15_S_m2": {"(001)": 0.367, "(100)": 0.174, "(010)": 0.401, "(110)": 0.327, "(101)": 0.286, "(011)": 0.401, "(111)": 0.345}}, "PBEsol": {"rho_lambda_1e-16_ohm_m2": {"along a": 54.1, "along b": 15.7, "along c": 18.5, "mean": 22.0}, "mean_speed_1e5_m_s": 4.68, "ballistic_conductance_1e15_S_m2": {"(001)": 0.367, "(100)": 0.187, "(010)": 0.416, "(110)": 0.34, "(101)": 0.294, "(011)": 0.41, "(111)": 0.355}}, "LAK": {"rho_lambda_1e-16_ohm_m2": {"along a": 63.3, "along b": 16.4, "along c": 18.5, "mean": 22.9}, "mean_speed_1e5_m_s": 5.0, "ballistic_conductance_1e15_S_m2": {"(001)": 0.364, "(100)": 0.165, "(010)": 0.397, "(110)": 0.323, "(101)": 0.281, "(011)": 0.397, "(111)": 0.341}}, "HSE06": {"rho_lambda_1e-16_ohm_m2": {"along a": 61.9, "along b": 15.2, "along c": 17.9, "mean": 21.8}, "mean_speed_1e5_m_s": 6.13, "ballistic_conductance_1e15_S_m2": {"(001)": 0.379, "(100)": 0.171, "(010)": 0.425, "(110)": 0.344, "(101)": 0.292, "(011)": 0.417, "(111)": 0.358}}}, "at_0_K": {"Hall_coefficient_1e-10_m3_C": {"r²SCAN": {"equal_mean_free_paths": {"field along a": -1.27, "field along b": -7.55, "field along c": 11.6, "mean": 0.932}, "equal_relaxation_times": {"field along a": 0.157, "field along b": 3.47, "field along c": 22.7, "mean": 8.78}}}, "largest_change_of_a_component_with_finer_meshes_and_sheets_in_r²SCAN": {"equal_mean_free_paths": {"1e-10_m3_C": 0.018, "percent_of_the_largest_component": 0.2}, "equal_relaxation_times": {"1e-10_m3_C": 0.016, "percent_of_the_largest_component": 0.1}}}, "copper_calculated_likewise": {"Hall_coefficient_at_295_K_1e-10_m3_C": {"with_the_phonons'_scattering": {"r²SCAN": -0.399, "PBEsol": -0.389, "RPBE": -0.477}, "equal_mean_free_paths": {"r²SCAN": -0.357, "PBEsol": -0.358, "LAK": -0.35, "HSE06": -0.375}, "equal_relaxation_times": {"r²SCAN": -0.452, "PBEsol": -0.453, "LAK": -0.444, "HSE06": -0.472}}, "transverse_magnetoresistance_at_100_T_nm_percent": {"r²SCAN": 0.027, "PBEsol": 0.027, "LAK": 0.027, "HSE06": 0.028}}, "structure_in_r²SCAN": {"conventional_cell": {"lengths_A": [7.3828, 6.4071, 8.6844], "angles_deg": [90.0, 90.0, 90.0]}, "primitive_vectors_A": [[3.6914, -3.2035, 0.0], [3.6914, 3.2035, 0.0], [0.0, 0.0, 8.6844]], "fractional_sites": [["Fe", 0.9612, 0.0388, 0.25], ["Fe", 0.0388, 0.9612, 0.75], ["Al", 0.1767, 0.1767, 0.0], ["Al", 0.8233, 0.8233, 0.5], ["Al", 0.8233, 0.8233, 0.0], ["Al", 0.1767, 0.1767, 0.5], ["Al", 0.6474, 0.3526, 0.0984], ["Al", 0.3526, 0.6474, 0.5984], ["Al", 0.6474, 0.3526, 0.4016], ["Al", 0.3526, 0.6474, 0.9016], ["Al", 0.4729, 0.8909, 0.25], ["Al", 0.5271, 0.1091, 0.75], ["Al", 0.1091, 0.5271, 0.25], ["Al", 0.8909, 0.4729, 0.75]]}, "notes_on_the_results": {"doubts": ["For a field along at least one axis, the Hall coefficient's sign depends on the scattering.", "In r²SCAN its bands' parts of the mean Hall coefficient for equal paths nearly cancel, so unequal scattering could change even its sign.", "In r²SCAN its ρλ differs 3.6-fold between directions, so a polycrystal's Hall coefficient can lie far from this mean."]}, "run_times": ["r²SCAN relaxation of the crystal, with a search for lower electronic states, in our DFT code (14 atoms): 83 s on 32 vCPUs (AMD EPYC).", "r²SCAN Fermi sheets at 295 K, with their orbits in a magnetic field, in our DFT code (14 atoms): 223 s on 16 vCPUs (AMD EPYC).", "r²SCAN Fermi sheets at 0 K, with their orbits in a magnetic field, in our DFT code, 2 runs (14 atoms): 28 to 109 s each on 16 vCPUs (Intel Xeon).", "PBEsol Fermi sheets at 295 K, with their orbits in a magnetic field, in our DFT code (14 atoms): 255 s on 16 vCPUs (AMD EPYC).", "LAK Fermi sheets at 295 K, with their orbits in a magnetic field, in our DFT code (14 atoms): 307 s on 16 vCPUs (Intel Xeon).", "HSE06 Fermi sheets at 295 K, with their orbits in a magnetic field, in our DFT code (14 atoms): 324 s on 16 vCPUs (Intel Xeon)."]}